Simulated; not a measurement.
{"formula": "Tl3MoBr2Cl6", "space_group": "P-1", "property": "relaxed structure and formation energy", "method": {"name": "r²SCAN+U+rVV10 (U = 2.7 eV on Mo)", "program": "our DFT code", "known_error": "On oxides and halides with a U in our tests, it missed measured formation enthalpies by 0.03 eV per atom and volumes by 2% on average. Its competing phases and elements may have used any of our builds. Put on one zero, their energies agreed within 0.13 meV per atom in nine of ten, but about one magnetic run in fifty ended in another state."}, "notes": ["DFT took every step of the relaxation. No distortion of lower symmetry was looked for, except any that an order of spins or orbitals brings, so the crystal may be unstable against one.", "The values with spin–orbit coupling rest on a further run, with no atom moved and the spins started along c. All the others leave it out. In our tests on six compounds, our DFT code and VASP differed by 0.01 eV per atom on average in the coupling's effect on the formation energy.", "The hull is built from a list of measured and predicted phases of these elements, in the same method. Most of those were relaxed by a learned potential and then loosely by DFT, which in a few left the potential's cell as it was.", "The energies of the metals with a U, and of O₂, F₂ and Cl₂, each have a shift that is fitted to measured formation enthalpies.", "A label such as Tl1 counts that element's sites, in the structure's order.", "The formation energy is relative to hcp Tl, Mo's fitted energy, solid Br₂ and Cl₂'s fitted energy.", "Our list of phases has no other structure of this formula, so none was compared.", "Its gap is called direct or indirect in the zone of the magnetic cell, which is twice as large as the crystal's primitive cell and folds its bands.", "r²SCAN+U+rVV10 can choose the wrong magnetic order, or give one to a crystal that really has none."], "caution": "Some of these results are doubtful; see the notes after them.", "structure": {"cell": {"a": 6.271, "b": 7.033, "c": 8.009, "alpha": 77.18, "beta": 75.2, "gamma": 88.78}, "sites": [["Tl", "1a", 0, 0, 0], ["Tl", "1c", 0, 0.5, 0], ["Tl", "1f", 0.5, 0, 0.5], ["Mo", "1g", 0, 0.5, 0.5], ["Br", "2i", 0.4774, 0.134, 0.1828], ["Cl", "2i", 0.0943, 0.7807, 0.6154], ["Cl", "2i", 0.2715, 0.3037, 0.6341], ["Cl", "2i", 0.2716, 0.6288, 0.2208]], "relaxed_in": "r²SCAN+U+rVV10 (U = 2.7 eV on Mo)", "before_relaxation": {"source": "a calculated one from the Alexandria database", "space_group": "C2/m", "cell": {"a": 15.686, "b": 8.733, "c": 5.941, "beta": 90.05}, "sites": [["Tl", "2a", 0, 0, 0], ["Tl", "4f", 0.25, 0.25, 0.5], ["Mo", "2d", 0, 0.5, 0.5], ["Br", "4i", 0.1907, 0, 0.1482], ["Cl", "4i", 0.3777, 0, 0.7313], ["Cl", "8j", 0.0649, 0.3083, 0.7241]]}}, "values": {"formation_energy_eV_per_atom": -1.005, "energy_above_hull_meV_per_atom": 70, "band_gap_eV": 1.17, "gap_is_direct": false, "least_direct_gap_eV": 1.2, "density_g_per_cm3": 5.4, "volume_Å3_per_atom": 27.73, "magnetic_order": "antiferromagnetic", "kind_of_order_is_decided_in_this_method": true, "net_moment_μB_per_formula_unit": 0.0, "formation_energy_with_spin_orbit_eV_per_atom": -0.968, "band_gap_with_spin_orbit_eV": 1.18, "dimensions_of_bonding": 3, "is_polar": false, "nearest_neighbours_Å": {"Mo–Cl": 2.44, "Tl–Br": 2.55, "Tl–Cl": 2.81}, "neighbours": {"Tl1": "6 Cl (2 at 3.30, 2 at 3.49 and 2 at 3.65 Å), 2 Br at 3.44 Å and 2 Tl at 3.52 Å [2 more Br at 3.87 Å]", "Tl2": "6 Cl (2 at 3.03, 2 at 3.19 and 2 at 3.54 Å) and 2 Tl at 3.52 Å", "Tl3": "2 Br at 2.55 Å (180° apart) and 4 Cl (2 at 2.81 and 2 at 2.84 Å)", "Mo": "6 Cl (2 at 2.44, 2 at 2.48 and 2 at 2.50 Å) [MoCl₆ octahedron, angles 86 to 94°]", "Br": "2 Tl at 2.55 and 3.44 Å (94° apart)", "Cl1": "1 Mo at 2.50 Å and 3 Tl (1 at 2.84, 1 at 3.19 and 1 at 3.65 Å)", "Cl2": "1 Mo at 2.48 Å and 3 Tl (1 at 2.81, 1 at 3.30 and 1 at 3.54 Å)", "Cl3": "1 Mo at 2.44 Å and 2 Tl at 3.03 and 3.49 Å"}, "lowest_mixture_of_other_formulas": [{"formula": "Tl2MoCl6", "space_group": "I4/mmm", "share_of_atoms": 0.75, "formation_energy_eV_per_atom": -1.194, "structure_is_from": "OQMD"}, {"formula": "Tl2Br3", "space_group": "C2/c", "share_of_atoms": 0.139, "formation_energy_eV_per_atom": -0.826, "structure_is_from": "the Materials Project"}, {"formula": "TlBr3", "space_group": "C2/m", "share_of_atoms": 0.111, "formation_energy_eV_per_atom": -0.577, "structure_is_by_analogy": true}], "energy_above_that_mixture_meV_per_atom": 70}, "notes_on_the_results": {"notes": ["The crystal's relaxation began in space group C2/m with 12 atoms in the primitive cell, and didn't keep that symmetry.", "Through its 2 Br and 6 Cl, Tl1 shares faces with 4 Tl, edges with 2 Mo, and corners with 2 Mo. Through its 6 Cl, Tl2 shares faces with 2 Tl and 2 Mo, and corners with 4 Tl (Tl–Cl–Tl 116 to 150°). Through its 2 Br and 4 Cl, Tl3 shares faces with 2 Tl, and corners with 4 Tl (Tl–Cl–Tl 116 to 150°) and 4 Mo. Through its 6 Cl, Mo shares faces with 2 Tl, edges with 2 Tl, and corners with 6 Tl.", "Started from a learned potential's guess instead, DFT relaxes the crystal into another form, which isn't clearly lower.", "Occupations of the d shells' natural orbitals, out of 1 for each spin, with U = 2.7 eV on Mo: Mo, majority 0.98 × 3, 0.37, 0.33 and minority 0.30, 0.27, 0.10 × 2, 0.09.", "The gap in r²SCAN+U+rVV10 may be too narrow, but a U on Mo or W can also open a gap in a crystal that is really a metal."]}, "run_times": {"relaxation_and_ground_state": ["The learned potential PET-MAD, first guess at the structure, which DFT may not use (12 atoms): 21 s on 4 vCPUs (Intel Xeon).", "Our DFT code, r²SCAN+U+rVV10 single point, 11 runs (12 atoms): from 13 s to 84 s (both of those: 24 k-points, spin-polarised) on 4 vCPUs (Intel Xeon), summing to 6.0 min.", "Our DFT code, r²SCAN+U+rVV10 single point, 41 runs: from 5 s (12 atoms, 60 k-points, light settings) to 61 s (24 atoms, 24 k-points, spin-polarised, light settings) on 16 vCPUs, summing to 13 min.", "Our DFT code, r²SCAN+U+rVV10 search for the lowest filling of the orbitals, 3 runs (12 atoms, spin-polarised, light settings): from 2.9 min (8 k-points) to 3.6 min (9 k-points) on 4 vCPUs (Intel Xeon), summing to 10 min.", "Our DFT code, r²SCAN+U+rVV10 relaxation, 24 runs (spin-polarised): from 12 s (12 atoms, 60 k-points, 2 steps) to 4.0 min (12 atoms, 140 k-points, 14 steps) on 16 vCPUs, summing to 27 min.", "Our DFT code, r²SCAN+U+rVV10 single point with band energies, 4 runs (24 atoms, spin-polarised): from 17 s (12 k-points, bands at 14 k-points) to 2.8 min (80 k-points, bands at 88 k-points) on 16 vCPUs (Intel Xeon), summing to 5.5 min.", "Our DFT code, r²SCAN+U+rVV10+SOC single point with band energies (24 atoms, 12 k-points, bands at 14 k-points): 31 s on 16 vCPUs (AMD EPYC).", "Together these used 13 vCPU-hours."]}}